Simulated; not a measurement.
{"formula": "SrMnF4", "space_group": "Cmc2_1", "property": "refractive index and optical absorption", "method": {"name": "r²SCAN+U by independent particles, moved to HSE06's gap, without excitons, local fields, phonons or spin–orbit coupling", "program": "dft", "known_error": "We have no test on magnets, and in our tests on 54 other crystals with direct gaps over 1.2 eV, it missed the refractive index measured below the gap by 3% on average."}, "notes": ["In a magnet one shift for all transitions is crude, and those within an ion's own shell, which colour many such crystals, are missing.", "The onsets share the error of HSE06's gap. We have no test on such salts of divalent manganese, and in our tests on ten ionic halides without moments, to which it gave 4 to 6 eV, HSE06 was 1.1 to 2.6 eV narrower than the measured band gap.", "The remaining notes are on the crystal's structure and ground state.", "In our tests on five chlorides and bromides, the gap in r²SCAN with a U was up to 1.5 eV too narrow. We have tested no fluoride, whose gap may be several eV too narrow.", "r²SCAN+U can choose the wrong magnetic order, or give one to a crystal that really has none."], "caution": "The crystal's structure or ground state is in some doubt; see the notes after the results.", "structure": {"cell": {"a": 4.103, "b": 15.217, "c": 5.642}, "sites": [["Sr", "4a", 0, 0.1703, 0], ["Mn", "4a", 0, 0.4166, 0.054], ["F", "4a", 0, 0.0932, 0.5908], ["F", "4a", 0, 0.296, 0.2643], ["F", "4a", 0, 0.3269, 0.7721], ["F", "4a", 0, 0.4568, 0.4256]], "relaxed_in": "r²SCAN+U (U = 1.7 eV on Mn)", "starting_structure": "a guess, made by putting other elements into a known structure and scaling its cell"}, "values": {"refractive_index_at_long_wavelengths": 1.48, "electronic_permittivity": 2.2, "refractive_index_at_589_nm": 1.49, "refractive_index_at_589_nm_by_polarisation": {"along a": 1.5, "along b": 1.48, "along c": 1.49}, "birefringence_at_long_wavelengths": 0.017, "birefringence_at_589_nm": 0.017, "abbe_number": 79, "onset_of_direct_absorption_at_1_per_μm_eV": 6.28, "onset_above_band_gap_eV": 1.33, "onset_of_direct_absorption_at_10_per_μm_eV": 7.93, "direct_absorption_at_589_nm_per_μm": 0, "efficiency_of_an_ideal_solar_cell_0.5_μm_thick_by_direct_absorption_percent": 0.0}, "ground_state": {"method": "r²SCAN+U", "program": "dft", "energy_above_hull_meV_per_atom": 39, "magnetic_order": "antiferromagnetic"}, "notes_on_the_results": {"notes": ["Every transition is moved up by 1.12 eV, which makes the least direct gap 5.00 eV, as in HSE06. The band gap in HSE06 is 4.94 eV, and without phonons nothing is absorbed between the two.", "The transition across r²SCAN+U's least direct gap is forbidden or nearly so: its Kane energy 2|p|²/m is under 0.01 eV. No transition at that point up to 3.0 eV higher has a mean Kane energy of 1 eV.", "Direct absorption that is under 1 per μm, but can still matter in a thick piece, begins at the least direct gap of 5.00 eV.", "Some polarisation reaches 1 per μm at 6.09 eV, and at 6.73 eV all of them do, a spread of 0.64 eV. By axis, it is first reached at 6.73 eV along a, 6.37 eV along b and 6.09 eV along c.", "Up to 12 eV, the mean ε₂, smoothed by 0.1 eV, has peaks of 0.47 at 8.0 eV and 1.6 at 11.0 eV.", "The remaining notes are on the crystal's structure and ground state.", "Another structure of this formula, one from Alexandria in space group I4_1/a, lies 9 meV per atom below the crystal."]}, "run_times": {"this_property": ["HSE06 single point with band energies (24 atoms, 18 k-points, bands at 6 k-points, spin-polarised): 44 s on 16 vCPUs (AMD EPYC).", "r²SCAN+U single point with independent-particle optics (24 atoms, 120 k-points, 60-point k-mesh for the optics, 221 bands, k·p interpolation between the k-points, spin-polarised): 2.0 min on 16 vCPUs (AMD EPYC).", "r²SCAN+U single point with independent-particle optics (24 atoms, 120 k-points, 1 k-point for the optics, 83 empty bands, spin-polarised): 68 s on 16 vCPUs (AMD EPYC).", "Together these used 63 vCPU-minutes."]}}